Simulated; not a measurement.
{"formula": "Fe11O12", "space_group": "P-1", "property": "lattice thermal conductivity", "of": {"temperature_K": 600}, "method": {"name": "the phonons' Boltzmann equation with three-phonon, four-phonon and isotope scattering but none by spins, and wave-like tunnelling between branches, on forces from r²SCAN+U", "program": "The DFT code, phono3py 4.13 and FourPhonon 1.3, with our own scripts for the force constants", "known_error": "Our test against measurement left out runs that failed such a check."}, "notes": ["The forces are those of the antiferromagnetic state that was calculated, at 0 K. Heat that the spins carry is left out, and so is their scattering of phonons. That scattering would lower the lattice's part, above all where the spins are disordered. In our test at 300 K, MnF₂, MnO and MnTe, and NiO and Fe₂O₃ with a U, came out at 0.7 to 1.4 times their measured conductivities, but Cr₂O₃ at 3.4 times.", "An element's sites are numbered in the order in which the structure lists them.", "Wavevectors q are in the reciprocal axes of the conventional cell.", "The remaining notes are on the crystal's structure and ground state.", "In our tests on oxides, the gap in r²SCAN with a U missed measured ones by 0.5 eV on average, and was about as often too wide as too narrow.", "r²SCAN+U can choose the wrong magnetic order, or give one to a crystal that really has none."], "caution": "Some of these results are doubtful; see the notes after them.", "structure": {"cell": {"a": 6.153, "b": 6.776, "c": 6.714, "alpha": 72.2, "beta": 63.88, "gamma": 76.33}, "sites": [["Fe", "1a", 0, 0, 0], ["Fe", "2i", 0.0908, 0.3165, 0.1711], ["Fe", "2i", 0.1719, 0.6724, 0.3316], ["Fe", "2i", 0.2678, 0.9974, 0.4784], ["Fe", "2i", 0.3375, 0.3247, 0.6823], ["Fe", "2i", 0.4074, 0.6807, 0.8423], ["O", "2i", 0.0568, 0.6566, 0.0777], ["O", "2i", 0.0848, 0.9947, 0.2646], ["O", "2i", 0.2276, 0.3453, 0.4137], ["O", "2i", 0.2946, 0.6639, 0.5949], ["O", "2i", 0.3824, 0.9866, 0.7466], ["O", "2i", 0.4549, 0.358, 0.9158]], "relaxed_in": "r²SCAN+U (U = 2.5 eV on Fe)", "starting_structure": "a calculated one from the Materials Project"}, "values": {"conductivity_W_per_m_K": null}, "ground_state": {"method": "r²SCAN+U", "program": "dft", "energy_above_hull_meV_per_atom": 40, "magnetic_order": "antiferromagnetic"}, "notes_on_the_results": {"notes": ["Those differ slightly, which adds to the error of any difference between the runs, and can by itself fail a check.", "The conductivity isn't settled, since the fitted force constants miss the cubic forces by 28.5%, where the limit is 25%. That is a failure of the fit, which in a magnet or a metal can come of the electrons changing their state as the atoms move.", "Its phonons' widths are on average 8.7% of their frequencies, where we trust this perturbation theory only up to 8%. The solution itself came to 2.66 W/(m K), as a mean over directions. That and the figures below may be far off, and count as no values. In our tests, crystals that were too anharmonic mostly came out at 0.4 to 0.9 times their measured conductivities, but CuI at 4 times. The force constants were fitted to the forces in 68 randomly displaced supercells, with Born charges found by perturbation theory with PBEsol+U, on the crystal as relaxed in that, with a U of 3.5 eV on Fe.", "By direction, the solution came to 2.63 W/(m K) along a, 2.77 along b and 2.67 along c, and its principal values are 2.42, 2.71 and 2.86. The lowest lies 30° from the normal to b and c.", "The heat capacity is 3.82 MJ/(m³ K). In displacements as large as classical thermal motion's, the cubic forces are 28% of the harmonic ones. The strongest bonds set that figure, which says little of a loosely held atom. Over all the modes, most of which carry little heat, the phonons' widths are on average 8.7% of their frequencies. Four-phonon collisions make 10% of the scattering of those that carry the heat.", "Half of the heat is carried by phonons below 69 cm⁻¹, and nine tenths below 199, in a spectrum that reaches 569. Half is carried by free paths of over 12 nm, in modes that hold 0.52% of the heat capacity. Half is carried by phonons that are faster than 3.2 km/s, and half by those that live longer than 3.3 ps. These medians follow whichever modes still carry the heat, so more scattering can raise them.", "By frequency, in steps of 50 cm⁻¹ from zero, the shares of the heat are 25, 47, 12, 6, 5 and 2%, with 3% above 300. By branch, counted from the lowest at each wavevector, the first 6 carry 30, 22, 26, 2, 1 and 1%, and the other 63 together 18%.", "These are the 8 modes with the largest shares of the heat on this mesh of 343 wavevectors, each with its number of equivalent wavevectors, its frequency, speed and lifetime, and their joint share: branch 2 at q = (0, 1/7, 0), ×2, 24 cm⁻¹, 3.2 km/s, 35 ps, 3.7%; branch 3 at q = (0, 0, 1/7), ×2, 53 cm⁻¹, 6.5 km/s, 7.4 ps, 3.2%; branch 1 at q = (0, 1/7, 0), ×2, 23 cm⁻¹, 3.1 km/s, 32 ps, 3.2%; branch 3 at q = (0, 1/7, 1/7), ×2, 62 cm⁻¹, 6.3 km/s, 7.2 ps, 2.9%; branch 3 at q = (1/7, 1/7, 1/7), ×2, 67 cm⁻¹, 6.6 km/s, 4.5 ps, 2.2%; branch 3 at q = (1/7, 1/7, 0), ×2, 73 cm⁻¹, 6.6 km/s, 4.9 ps, 2.0%; branch 3 at q = (1/7, 0, 1/7), ×2, 63 cm⁻¹, 6.7 km/s, 3.8 ps, 1.9%; branch 3 at q = (1/7, 0, 0), ×2, 56 cm⁻¹, 6.4 km/s, 3.7 ps, 1.7%. The modes nearest Γ also stand for the longer waves that the mesh misses, so their shares, and those of the lowest frequencies, depend on the mesh.", "It would be 8% higher without four-phonon scattering, the same with one isotope of each element, and the same by relaxation times. Tunnelling between modes gives 36% of it, or 0.96 W/(m K), which is left out of the shares of the heat above. Our own correction for the longest sound waves, which phono3py's mesh samples poorly, gives 10% of the conductivity. In grains of 100 nm, whose walls scatter every phonon, it is 2.37 W/(m K), or 89% as much. That includes 0.96 W/(m K) of tunnelling, which was calculated again with the walls' scattering added to the modes' widths. Of the heat in those grains, tunnelling aside, half is carried below 76 cm⁻¹ and nine tenths below 213, and the lowest three branches carry 74%. Tunnelling isn't calculated again for the mean values without four-phonon scattering and with one isotope of each element, but is held at 0.96 W/(m K).", "By the fitted force constants, the lowest optical mode at Γ is 111 cm⁻¹, with 90% of its kinetic energy on Fe (30% on Fe1 and 28% on Fe2) and 10% on O; and the lowest mode of the waves that double the cell, at q = (0, 1/2, 0), is 70 cm⁻¹, with 79% of its kinetic energy on Fe (21% on Fe5 and 20% on Fe2) and 21% on O. A mode can be low because its atoms are heavy, so these shares needn't show which atom is held most loosely.", "At 600 K its phonons are strongly damped. Heat then also shifts their frequencies, which is left out, and can change the value by a third or more. This cell is nearly made up of copies of a smaller one, whose branches it folds together, so tunnelling's share isn't settled. In our test, on structures that a learned potential relaxed and with its forces, practically pure MgO, Si and AlN in cells of 16 to 64 atoms got 11 to 25% less conductivity than in their own cells, and up to 22% of it counted as tunnelling, against under 1%.", "A separate calculation of its harmonic spectrum, by frozen waves, found no imaginary mode at its own wavevectors.", "The remaining notes are on the crystal's structure and ground state.", "The lowest calculated mixture of competing phases rests on the fitted energy of Fe, with which that metal's compounds are usually off by 0.1 eV for each of its atoms, and seldom by over 0.3. Alloys and other metal-rich compounds of Fe are left out in r²SCAN+U, and one of them might lower the mixture."]}, "run_times": {"this_property": ["Drawing of randomly displaced supercells: 7 s on 4 vCPUs (Intel Xeon).", "r²SCAN+U single point, 69 runs (spin-polarised): from 3.0 min (138 atoms, 6 k-points) to 2.1 h (230 atoms, 6 k-points) on 16 vCPUs, summing to 22 h.", "r²SCAN+U single point, 3 runs (230 atoms, spin-polarised): from 22 min to 29 min (both of those: 8 k-points) on 32 vCPUs (Intel Xeon), summing to 78 min.", "r²SCAN+U single point, with its SCF unconverged (184 atoms, 6 k-points, spin-polarised): 1.8 h on 16 vCPUs (AMD EPYC).", "r²SCAN+U single point (184 atoms, 6 k-points, spin-polarised): 7.8 h on 32 vCPUs (Intel Xeon).", "r²SCAN+U single point, unfinished (230 atoms, 6 k-points, spin-polarised): 5.0 h on 32 vCPUs (Intel Xeon).", "PBEsol+U single point, 3 runs (46 atoms, spin-polarised): from 23 s (24 k-points) to 35 s (100 k-points) on 16 vCPUs, summing to 81 s.", "PBEsol+U search for the lowest filling of the orbitals (46 atoms, 9 k-points, spin-polarised, light settings): 2.2 min on 16 vCPUs (Intel Xeon).", "PBEsol+U relaxation (46 atoms, 24 k-points, spin-polarised, 7 steps): 47 s on 16 vCPUs (Intel Xeon).", "PBEsol+U single point with band energies, 2 runs (46 atoms, 100 k-points, spin-polarised): 1.8 min (bands at 114 k-points) and 1.9 min (bands at 60 k-points) on 16 vCPUs (Intel Xeon).", "PBEsol+U DFPT permittivity and Born charges with their ground state (46 atoms, 60 k-points, 144-point k-mesh for the field's response in a reduced basis, spin-polarised): 20 min on 32 vCPUs (AMD EPYC).", "phono3py and FourPhonon, phonon Boltzmann transport with three-phonon scattering and randomly sampled four-phonon processes, after a fit of force constants to given forces (23 atoms, 343 three-phonon q-points): 21 min on 16 vCPUs (Intel Xeon).", "Together these used 850 vCPU-hours."]}}